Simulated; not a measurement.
{"film": "amorphous In–Si oxide (In:Si = 14:1)", "defect": "an oxygen vacancy", "series": "Oxygen vacancies in amorphous In–Si oxide (In:Si = 14:1), from site to site", "method": "Plane-wave PAW DFT in our DFT code, at the one k-point (¼, ¼, ¼) and at the film's own fixed lattice. r²SCAN found the structures, with the middle of a smooth cutoff at 330 eV in the searches and then at 540 eV. HSE06, DD-PBE0 and HISS are single points at those structures, at 510 eV. DD-PBE0 has 1/ε∞ = 0.252 of exact exchange, by the film's calculated ε∞, and HISS is a double range-separated hybrid. An even number of electrons was relaxed without spin, and then tested for a lower magnetic state in r²SCAN, but in the hybrids only at saddles with a narrow gap. \"HSE06, relaxed\" is no single point, but has each structure converged again in HSE06. At each charge DFT relaxed starting structures about the site, and for a full shell that stayed there a learned potential proposed more. The lowest form at the site was taken, which needn't be the lowest in the cell. Where hops were searched, it then settled, step by step, into any lower minimum that it reaches with its electrons kept, either over less than 0.2 eV or, if that minimum is no hop away, by a way no higher than its lowest hop. Values are for the settled form unless they say otherwise. A vacancy lies at that O site of the perfect film which is left over when all O are matched to those by the least movement, so it can move while trapped electrons stay on some of the same metals. An ionised one often settles at another site, and its main level then includes that move. Annealing, which wasn't done, would let an ionised one find lower sites and the glass close up further about it, and so raise its levels. Where no other start held two electrons, some moved metals or an O by 1 to 3 Å to make room for them, and how fast such a form arises is unknown. A formation energy has the Fermi level at the conduction edge, counts O from ½O₂ and H from ½H₂ at rest, and has Kumagai and Oba's correction for a charge's images. A level (q/q′) is the Fermi level at which those charges tie. Levels are counted from the same method's conduction edge in the perfect cell, with its atoms at rest, so a negative one is in the gap and a positive one in the band. That edge is at Γ, from a 2×2×2 mesh. Electrons that spread over more than a quarter of the atoms are the band's, and give no value. Atoms' shares and charges, lengths and harmonic wavenumbers are r²SCAN's. A free energy adds the ideal gas and three modes for each atom that comes or goes, and no other change in the film's vibrations or edges. To see whether the glass itself had relaxed, each full shell's form was undone, with any missing O put back in the best of up to 25 holes. A form one hop away wasn't, and may include such a gain. It's the end of one of the lowest few hops, and others may end lower. A metal counts as bonded to O and to H within 2.65 and 2.45 Å for In and 2.15 and 1.95 Å for Si. A bond to O is broken or made if it passes that by 0.15 Å on both sides. Coordinates are in Å from the O, the vacant site, the H or the middle of two H.", "film's_making": "The film is modelled by 6 cubic and periodic cells of 152 atoms, with no surface and no hydrogen of their own. They're fully oxidised (In at +3, Si at +4), so no cation dopes them, and they have no carriers. A learned potential cooled each from a melt, at 30 K/ps from 1,900 to 700 K, at no pressure. Its cations began mixed at random, and cells so small can't show whether they would separate. 1 more of this film's cells was dropped for beginning to crystallise. r²SCAN relaxed the cells to zero pressure, though a cube keeps a shear stress, mostly of 1 to 2 GPa, and aged them: it put a vacancy (neutral, and +2) or a proton at each O, or a hydride beside each metal atom, relaxed, undid that and relaxed again, and kept forms that were over 0.04 eV lower with no O–O or metal–metal bond. A wider search can still find lower ones. A sputtered or ALD film isn't made so, and its structure may differ.", "known_errors": "A random sample of defects was repeated, across some tens of amorphous oxides of In or Sn with various other cations. At the same structures, 34 r²SCAN levels differed in VASP by 0.03 eV, and 70 formation energies by 0.05 (root mean squares; 2 and 4% of the gap). From each method's conduction edge, 136 levels lay on average 0.53 eV higher in r²SCAN than in the RPA with G₀W₀'s edge, and 0.38 higher in HSE06 (20 and 14% of G₀W₀'s gap). DD-PBE0's and HISS's differed from the RPA's by 2 and 4% of it (root mean squares), though their gaps are 19 and 23% wider. None of those was a one-electron level, or that of a hydroxyl's own search. The following tests are of the same methods in amorphous In–Ga–Zn oxides, and not in this film. At 34 sites r²SCAN's search was repeated with twice the effort and another seed. Of their 60 forms, 49 kept their energy within 0.05 eV. Seven came out lower, by up to 0.4 eV (about 30% of r²SCAN's gap), and four higher, by up to 0.75. Forms in five compositions were relaxed again in cells eight times as large, in r²SCAN at the lower cutoff and with no new search. Some bare vacancies then gave their electrons to the band, and fell by 0.4 to 1.5 eV (30% of r²SCAN's gap or more), so the small cell can hold forms that a film wouldn't. They were all three neutral ones whose filled level lay within 0.3 eV of the conduction edge, three of 13 from there to 0.7, and seven of nine at +1 within 0.6, but none of 13 deeper forms. With electrons kept at the defect, 39 levels moved by 0.05 eV (root mean square; 4% of that gap), and 81 formation energies by 0.06, but 20 others, in which more than five atoms move over 0.5 Å, by 0.18 (15%). Where the ionised vacancy barely stays at its site, how far it settles depends on the search. ", "lab_check": "Nothing that this method gives for defects in this film has been checked against measurements. Against six measured amorphous oxides with Sn or Mg, HSE06's gaps were on average 31% too narrow, and HISS's and DD-PBE0's 12 and 15% off (root mean squares). What follows is of the same method in oxides of In, Ga and Zn alone. We found no measured thermodynamic level or formation energy of this defect in an amorphous film, so those and their trends with composition are unchecked. In crystalline ZnO, each method makes the vacancy deep, with no stable +1 charge, as is observed. Its filled level's depth there was 32% (1.0 eV) less than its absorption peak's energy in HSE06, which misses our bar of 0.8 eV, and 9 to 11% less in DD-PBE0 and HISS. With no bar set, 53 neutral vacancies' filled levels in amorphous InGaZnO₄ were compared with the mean optical depths of states in two sorts of transistor, which were put down to vacancies only by comparison with DFT. On average HSE06's were 17 and 31% too shallow, DD-PBE0's 36 and 13% too deep, and HISS's within 15%. HSE06's gap of amorphous InGaZnO₄ is 21% under measured ones, and DD-PBE0's and HISS's are 8 to 9% over.", "cell": {"atoms": "In56 Si4 O92", "side_Å": 12.67, "film's_density_g/cm³": 6.66}, "site": "cell 5, site 89 (In3), an O that was chosen at random, apart from its cell's others", "that_O_in_the_perfect_film": {"its_metals_(and_how_many_O_each_has)": "In at 2.05 Å (6 O), In at 2.11 Å (6 O), In at 2.14 Å (5 O)", "Bader_charge_e": -1.28, "electron's_potential_energy_over_the_mean_at_O_eV": 0.33, "atoms_within_3.5_Å_xyz": "O 0.00 0.00 0.00; In -0.70 -1.38 1.35; In -1.10 1.79 0.25; In 0.72 0.09 -2.01; O 0.21 2.27 -1.37; O 1.56 -2.19 0.87; O -1.67 0.78 2.24; O 1.71 -1.83 -1.93; O -2.96 1.11 -0.44; O -1.10 -3.09 0.02; O 0.12 2.73 1.84; In 3.15 -0.88 0.44; O -0.87 -0.21 -3.26; O 2.52 -0.19 2.38"}, "cell's_gap_eV": {"r²SCAN": 1.08, "HSE06": 2.08, "DD-PBE0": 2.79, "HISS": 3.02, "HSE06, relaxed": 2.14}, "calculated_static_permittivity_in_the_correction": 15.2, "charges": [{"charge": "+2", "starting_structures": "28, of which 2 went to another place or bonding", "has_settled_at_another_O_site": {"its_metals_(and_how_many_O_each_has)": "In at 2.10 Å (5 O), In at 2.11 Å (5 O), In at 2.20 Å (6 O), In at 2.45 Å (6 O)", "Bader_charge_e": -1.26, "electron's_potential_energy_over_the_mean_at_O_eV": 0.06}, "from_the_chosen_site_Å": 2.83, "film's_change": {"furthest_move": "O by 2.35 Å", "move_over_0.5_Å": "8 O and 5 In", "bonds_broken": "8 In–O", "bonds_made": "8 In–O"}, "atoms_within_3.5_Å_xyz": "O 0.69 0.19 -2.02; In 1.74 1.27 -0.60; O -0.97 -0.98 1.82; In -1.35 0.18 -1.91; O -1.57 1.72 -0.48; O 0.92 1.87 1.25; In -2.28 0.57 1.10; In 0.58 0.43 2.70; O -2.75 -0.87 -0.75; O 1.76 -1.34 2.16; In 0.40 -2.86 1.41; O 3.38 0.19 0.24; O -0.90 -3.33 -0.05", "formation_energy_eV": {"r²SCAN": 1.57, "HSE06": 1.55, "DD-PBE0": 2.19, "HISS": 2.52, "HSE06, relaxed": 1.63}, "of_which_the_images'_correction_in_r²SCAN_eV": 0.25, "formation_energy_at_the_chosen_site,_before_it_settles_eV": {"r²SCAN": 2.33, "HSE06": 2.53, "DD-PBE0": 3.17, "HISS": 3.71}}, {"charge": "+1", "starting_structures": "3, of which 2 gave electrons to the conduction band", "trapped_electrons": {"of_the_highest_filled_level": "In with 4 O has 33% (and gains 0.51 e), In with 5 O has 5% (and gains 0.13 e)", "closest_of_those_metals": "In–In at 3.09 Å, against 3.37 in the perfect film"}, "film's_change": {"furthest_move": "In by 1.55 Å", "move_over_0.5_Å": "2 In and 1 O", "bonds_broken": "2 In–O and 1 Si–O", "bonds_made": "2 In–O"}, "trapped_electrons'_Kohn–Sham_level_eV": {"r²SCAN": -0.65, "HSE06": -1.17, "DD-PBE0": -1.84, "HISS": -1.78, "HSE06, relaxed": -1.26}, "formation_energy_eV": {"r²SCAN": 3.37, "HSE06": 3.38, "DD-PBE0": 3.71, "HISS": 4.15, "HSE06, relaxed": 3.4}, "of_which_the_images'_correction_in_r²SCAN_eV": 0.09}, {"charge": "0", "starting_structures": "28, of which 3 gave electrons to the conduction band", "trapped_electrons": {"of_the_highest_filled_level": "In with 3 O has 29% (and gains 0.89 e), In with 4 O has 5% (and gains 0.16 e)", "closest_of_those_metals": "In–In at 3.20 Å, against 3.93 in the perfect film"}, "film's_change": {"furthest_move": "In by 1.44 Å", "move_over_0.5_Å": "1 In and 1 O", "bonds_broken": "2 In–O and 1 Si–O", "bonds_made": "1 In–O"}, "atoms_within_3.5_Å_xyz": "In -1.17 -1.17 -0.03; In -1.11 1.81 0.35; In 0.77 0.11 -2.23; O 0.24 2.08 -1.26; O 1.70 -2.21 0.72; O -1.71 0.84 2.29; O -2.92 1.02 -0.38; O 1.62 -1.84 -2.09; O 0.09 2.73 1.88; O 2.43 -0.16 2.31; In 3.25 -0.89 0.48; O -2.55 -1.58 1.63; O -0.94 -0.18 -3.31; O -1.06 -3.31 -0.21", "trapped_electrons'_Kohn–Sham_level_eV": {"r²SCAN": -0.61, "HSE06": -1.13, "DD-PBE0": -1.8, "HISS": -1.65, "HSE06, relaxed": -1.22}, "formation_energy_eV": {"r²SCAN": 3.13, "HSE06": 2.85, "DD-PBE0": 2.87, "HISS": 3.2, "HSE06, relaxed": 2.85}}], "level_(+2/0)_from_the_conduction_edge_eV": {"r²SCAN": 0.78, "HSE06": 0.65, "DD-PBE0": 0.34, "HISS": 0.34, "HSE06, relaxed": 0.61}, "stable_charge_at_the_conduction_edge,_before_any_hop": {"r²SCAN": "+2", "HSE06": "+2", "DD-PBE0": "+2", "HISS": "+2", "HSE06, relaxed": "+2"}, "those_methods_agree_on_it": true, "levels_with_every_charge_at_the_chosen_site_eV": {"(+2/0)": {"r²SCAN": 0.4, "HSE06": 0.16, "DD-PBE0": -0.15, "HISS": -0.26}, "(+2/+1)": {"r²SCAN": 1.04, "HSE06": 0.85, "DD-PBE0": 0.54, "HISS": 0.43}, "(+1/0)": {"r²SCAN": -0.23, "HSE06": -0.53, "DD-PBE0": -0.84, "HISS": -0.94, "HSE06, relaxed": -0.55}}, "correlation_energy_U_there,_the_second_electron's_level_less_the_first's_eV": {"r²SCAN": -1.27, "HSE06": -1.38, "DD-PBE0": -1.38, "HISS": -1.37}, "notes": ["At charge +2, the film doesn't go back once the defect is undone, but in r²SCAN stays 0.52 eV over where it began."], "note_on_the_runs": "A run of rough relaxations has up to four, with the time of all and the steps of the longest.", "run_times": ["rough r²SCAN relaxations of a search, in our DFT code, 41 runs (151 to 152 atoms): 74 to 2,488 s each on 4 vCPUs (AMD EPYC, Intel Xeon).", "relaxations with a learned potential, and not DFT, 2 runs (151 atoms): 6 s each on one shared H100.", "r²SCAN relaxation and single point, in our DFT code, 7 runs (151 to 152 atoms): 154 to 735 s each on 8 vCPUs (AMD EPYC, Intel Xeon).", "single points in HSE06, DD-PBE0, HISS, with the search for lower states, in our DFT code, 4 runs (151 to 152 atoms): 542 to 1,649 s each on 16 vCPUs (AMD EPYC, Intel Xeon).", "HSE06 relaxation and single point, in our DFT code, 5 runs (151 to 152 atoms): 318 to 1,001 s each on 16 vCPUs (AMD EPYC, Intel Xeon).", "single points in HSE06, DD-PBE0, HISS, with the search for lower states, in our DFT code (151 atoms): 128 s on one H100.", "the molecule O₂ in each method, in our DFT code (2 atoms): 72 s on one H200.", "r²SCAN force constants by finite differences, in our DFT code (152 atoms): 147 s on 8 vCPUs (AMD EPYC).", "single points in r²SCAN, HSE06, DD-PBE0, HISS, with the search for lower states, in our DFT code (152 atoms): 107 s on one H100.", "single points in HSE06, with the search for lower states, in our DFT code (152 atoms): 35 s on one H100."]}